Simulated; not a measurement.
{"formula": "Ta2FeNiSn2", "space_group": "I-42d", "property": "elastic stiffness", "method": {"name": "r²SCAN, from the stresses under strains of about 1% with the atoms relaxed, at 0 K", "program": "dft", "known_error": "In our tests of r²SCAN on semiconductors and insulators without moments, the bulk modulus was typically 6% from the measured one (167 crystals), and the shear modulus 4%, mostly too high (57)."}, "notes": ["The constants are the independent ones, in Voigt's notation, with x along a and y in the plane of a and b.", "The first three moduli are a polycrystal's, as Hill's means of Reuss's and Voigt's bounds, and they give the sound speeds and the Debye temperature. The hydrostatic bulk modulus is a single crystal's, in the limit of zero pressure. The minimum conductivity is Cahill's estimate of what vibrations alone would carry in the same solid fully disordered, at high temperature, and isn't the crystal's.", "An elastically stable crystal can still have unstable vibrations.", "The values leave out spin–orbit coupling.", "The remaining notes are on the crystal's structure and ground state.", "In an intermetallic compound, boride, carbide or silicide of a transition metal, the gap in r²SCAN can be too wide as well as too narrow."], "values": {"bulk_modulus_GPa": 174, "shear_modulus_GPa": 91.6, "young_modulus_GPa": 234, "poisson_ratio": 0.28, "elastically_stable": true, "elastic_constants_GPa": {"C11": 318, "C12": 100, "C13": 101, "C33": 321, "C44": 82.1, "C66": 80.1}, "density_g_per_cm3": 11.3, "hydrostatic_bulk_modulus_GPa": 174, "bulk_modulus_bounds_GPa": [174, 174], "shear_modulus_bounds_GPa": [90.6, 92.6], "universal_anisotropy_index": 0.11, "bulk_over_shear_modulus": 1.9, "young_moduli_along_x_y_z_GPa": [270, 270, 273], "linear_compressibilities_along_x_y_z_per_TPa": [1.93, 1.93, 1.9], "longitudinal_sound_speed_km_per_s": 5.12, "transverse_sound_speed_km_per_s": 2.85, "mean_sound_speed_km_per_s": 3.17, "debye_temperature_K": 364, "minimum_lattice_thermal_conductivity_W_per_m_K": 0.89}, "structure": {"cell": {"a": 5.945, "c": 11.874}, "sites": [["Ta", "8d", 0.2392, 0.25, 0.125], ["Fe", "4a", 0, 0, 0], ["Ni", "4b", 0, 0, 0.5], ["Sn", "8d", 0.7466, 0.25, 0.125]], "relaxed_in": "r²SCAN", "starting_structure": "a calculated one from the Open Quantum Materials Database"}, "ground_state": {"method": "r²SCAN", "program": "dft", "energy_above_hull_meV_per_atom": 0, "magnetic_order": "none"}, "run_times": {"this_property": ["r²SCAN relaxation in a fixed cell for the elastic constants, 4 runs (12 atoms, 245 k-points, 4 steps): 23 to 38 s each on 16 vCPUs (AMD EPYC), summing to 2.0 min."]}}